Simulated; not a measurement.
{"formula": "Sr2AuZn7", "space_group": "P-4m2", "property": "optical response and colour of a metal", "method": {"name": "r²SCAN", "program": "dft", "known_error": "In our tests on 21 metals, its reflectance near 633 nm missed the measured one by 4 percentage points in the median, but by 19 to 28 in copper, TiN and AuAl₂, and in an earlier test by 38 in VN."}, "notes": ["The spectrum is that of independent particles, without local fields or spin–orbit coupling. The free electrons' damping isn't calculated, but taken as 0.1 eV. The transitions between bands are smeared by 0.1 eV, and their lifetimes, which would smooth peaks and dips, are left out.", "A reflectance is a flat surface's at normal incidence, and the colour is that of its mirror reflection in daylight. They and ε are means over polarisations. The film is free-standing and has that mean ε, and the sunlight is AM1.5G. The sphere is far smaller than the wavelength, and a value for a range is a mean over photon energy.", "The lowest plasmon is taken as the first energy at which ε₁ rises through zero with an ε₂ under 2, or under 5 if that zero is sharp. The strongest peak of energy loss can lie far higher. Over 8 eV ε₁ often grazes zero, so the plasmon can be many eV wide, and another zero could have counted. Its energy hasn't been tested against measurement."], "structure": {"cell": {"a": 4.401, "c": 10.492}, "sites": [["Sr", "2g", 0, 0.5, 0.2505], ["Au", "1a", 0, 0, 0], ["Zn", "1b", 0.5, 0.5, 0], ["Zn", "1c", 0.5, 0.5, 0.5], ["Zn", "1d", 0, 0, 0.5], ["Zn", "2g", 0, 0.5, 0.6245], ["Zn", "2g", 0, 0.5, 0.8685]], "relaxed_in": "r²SCAN", "starting_structure": "a calculated one from the Alexandria database"}, "values": {"unscreened_plasma_energy_of_free_electrons_eV": 5.41, "least_unscreened_plasma_energy_over_polarisations_eV": 4.58, "polarisation_of_plasmon_and_onset": "across c", "lowest_plasmon_eV": 10.4, "interband_onset_eV": null, "reflectance_percent": {"450 nm": 70, "550 nm": 73, "633 nm": 76, "650 nm": 76}, "permittivity_at_633_nm": {"ε1": -17, "ε2": 14}, "interband_ε2": {"0.5 eV": 89, "0.75 eV": 45, "1 eV": 34, "1.25 eV": 29, "1.5 eV": 23, "2 eV": 12, "3 eV": 5.1, "5 eV": 4.9}, "plasmonic_quality_−ε1/ε2_at_633_nm": 1.2, "colour_CIELAB": {"L*": 88, "a*": 1, "b*": 2, "C*": 3}, "sunlight_absorbed_by_an_opaque_piece_percent": 25, "daylight_through_a_10_nm_film_percent": 31, "width_of_hyperbolic_range_eV": 0.0, "absorption_of_a_small_sphere_in_water_um2_per_um3": {"400 to 700 nm": 23, "700 to 1350 nm": 3.5}, "mean_interband_ε2_from_800_to_2500_nm": 38}, "ground_state": {"method": "r²SCAN", "program": "dft", "energy_above_hull_meV_per_atom": 55, "magnetic_order": "none"}, "notes_on_the_results": {"notes": ["The free electrons' plasma energy is 5.41 eV (5.8 across c and 4.6 along c). The plasmon is given for light polarised across c, where the crystal conducts best. With the transitions between bands, the lowest plasmon lies at 10.40 eV, where that polarisation's ε₁ rises through zero and ε₂, with the free electrons' part, is 0.80. By axis, the lowest plasmons are: none under 8 eV across c and 3.57 eV along c.", "Up to 8 eV, the mean ε₂ of the transitions between bands has a local peak of 5.2 at 3.9 eV. For light polarised across c, the ε₂ of the transitions between bands is already over 1 at 0.3 eV, the lowest energy that is looked at, so no onset is given. A clear window, in which it stays under 1 just above the plasmon, is looked for only where the plasmon lies under 5 eV.", "The absorption of a small sphere of it in water has no strong, clear peak between 0.5 and 5 eV, but rises to 104 μm² per μm³ by 5 eV. The sphere's plasmon needs ε₁ near −3.5 and a small ε₂.", "From 3.58 eV to 3.75 eV, ε₁ is negative for one polarisation and positive for another. But to count as hyperbolic it has to be larger in size than ε₂ in both, and no such range is 0.05 eV wide. Within that stretch it comes nearest at 3.64 eV, where ε is −3.6 + 4.6i across c and 0.55 + 4.5i along c."]}, "run_times": {"this_property": ["r²SCAN single point with independent-particle optics (10 atoms, 294 k-points, 147-point k-mesh for the optics, 135 bands, k·p interpolation between the k-points): 84 s on 4 vCPUs (AMD EPYC)."]}}